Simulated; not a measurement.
{"formula": "Ag2SnTeS2", "space_group": "Cmc2_1", "property": "Seebeck coefficient against doping and temperature", "of": {"carriers": "holes"}, "method": {"name": "Boltzmann equation at a constant relaxation time, on HSE06's bands with spin–orbit coupling, as our own script fitted them to its levels and r²SCAN's", "program": "The DFT code and BoltzTraP2 26.3.1", "known_error": "In our tests on 16 doped crystals with gaps under 1 eV in r²SCAN, it missed 66 measured coefficients by 20 μV/K in the median, and nine in ten by under 70."}, "notes": ["BoltzTraP2 interpolated the bands from 160 k-points that symmetry leaves distinct, and misses further points near the edges by about 2 meV.", "Each mass is that of one parabolic band with as many holes and the same conductivity or Seebeck coefficient.", "The values without an axis are for grains of all orientations side by side.", "While one sign of carrier conducts, the coefficient depends on how the relaxation time changes with energy, and not on its length. The second set of values has scattering in proportion to the density of states, which in doped crystals missed measurements by more, nearly always falling short, and sometimes had the wrong sign.", "The highest power factor is sought among the dopings of 10¹⁷ to 10²¹ per cm³ that give the coefficient the carriers' own sign, and leave the Fermi level within 0.5 eV of the gap.", "Doping only moves the Fermi level in the static crystal's bands, which is crude at 10²¹ per cm³. Phonon drag and polarons are left out, and whether the crystal can be so doped or so heated isn't calculated.", "The remaining notes are on the crystal's structure and ground state.", "r²SCAN+rVV10 puts Cu's and Ag's filled d levels too high, so such a compound's gap is typically 0.6 to 1.1 eV too narrow, and can close."], "caution": "Some of these results are doubtful; see the notes after them.", "structure": {"cell": {"a": 12.358, "b": 7.323, "c": 7.091}, "sites": [["Ag", "8b", 0.1831, 0.1474, 0], ["Sn", "4a", 0, 0.3117, 0.4404], ["Te", "4a", 0, 0.3203, 0.8373], ["S", "8b", 0.1658, 0.1672, 0.3528]], "relaxed_in": "r²SCAN+rVV10", "starting_structure": "a calculated one from the Alexandria database"}, "values": {"net_doping_per_cm3": [1e+18, 1e+19, 1e+20, 1e+21], "seebeck_coefficient_microvolt_per_K": {"300 K": [493, 304, 151, 50], "600 K": [622, 426, 239, 95], "900 K": [672, 491, 298, 131]}, "seebeck_coefficient_with_scattering_by_density_of_states_microvolt_per_K": {"300 K": [380, 197, 84, -9], "600 K": [519, 324, 152, 20], "900 K": [294, 391, 206, 51]}, "seebeck_coefficient_by_axis_microvolt_per_K": {"a": {"300 K": [511, 317, 148, 51], "600 K": [623, 426, 238, 98], "900 K": [665, 494, 301, 138]}, "b": {"300 K": [469, 282, 140, 47], "600 K": [606, 410, 228, 85], "900 K": [660, 476, 284, 116]}, "c": {"300 K": [522, 330, 164, 51], "600 K": [639, 442, 252, 102], "900 K": [686, 505, 310, 140]}}, "conductivity_over_relaxation_time_1e18_per_ohm_m_s": {"300 K": [0.037, 0.36, 3.3, 27], "600 K": [0.032, 0.32, 3.1, 24], "900 K": [0.027, 0.27, 2.6, 22]}, "conductivity_over_relaxation_time_by_axis_1e18_per_ohm_m_s": {"a": {"300 K": [0.019, 0.19, 1.8, 14], "600 K": [0.017, 0.17, 1.7, 13], "900 K": [0.015, 0.15, 1.4, 12]}, "b": {"300 K": [0.055, 0.52, 4.2, 31], "600 K": [0.041, 0.4, 3.8, 28], "900 K": [0.033, 0.32, 3.1, 24]}, "c": {"300 K": [0.036, 0.36, 3.8, 36], "600 K": [0.037, 0.37, 3.7, 33], "900 K": [0.035, 0.34, 3.4, 29]}}, "undoped_seebeck_coefficient_microvolt_per_K": {"600 K": -602, "900 K": -397}, "undoped_seebeck_coefficient_with_scattering_by_density_of_states_microvolt_per_K": {"600 K": -884, "900 K": -584}, "undoped_seebeck_coefficient_by_axis_microvolt_per_K": {"a": {"600 K": -713, "900 K": -476}, "b": {"600 K": -510, "900 K": -352}, "c": {"600 K": -610, "900 K": -384}}, "undoped_conductivity_over_relaxation_time_1e18_per_ohm_m_s": {"600 K": 0.00013, "900 K": 0.0076}, "undoped_conductivity_over_relaxation_time_by_axis_1e18_per_ohm_m_s": {"a": {"600 K": 0.0001, "900 K": 0.0059}, "b": {"600 K": 0.00013, "900 K": 0.0077}, "c": {"600 K": 0.00016, "900 K": 0.0093}}, "undoped_carriers_of_each_sign_per_cm3": {"600 K": 680000000000000.0, "900 K": 4.7e+16}, "fermi_level_below_the_valence_band_top_eV": {"300 K": [-0.07, -0.01, 0.07, 0.25], "600 K": [-0.22, -0.1, 0.03, 0.23], "900 K": [-0.41, -0.23, -0.04, 0.19]}, "conductivity_mass_in_electron_masses": {"300 K": [0.77, 0.79, 0.86, 1.0], "600 K": [0.89, 0.89, 0.92, 1.2], "900 K": [1.0, 1.0, 1.1, 1.3]}, "seebeck_mass_in_electron_masses": {"300 K": [1.0, 1.1, 1.3, 1.7], "600 K": [1.4, 1.4, 1.4, 1.7], "900 K": [1.5, 1.5, 1.6, 1.7]}, "highest_power_factor_over_relaxation_time_1e10_W_per_m_K2_s": {"300 K": 8.3, "600 K": 24, "900 K": 38}, "doping_at_that_power_factor_per_cm3": {"300 K": 2e+20, "600 K": 5e+20, "900 K": 7e+20}, "seebeck_coefficient_at_that_power_factor_microvolt_per_K": {"300 K": 105, "600 K": 132, "900 K": 153}, "gap_of_these_bands_eV": 1.06}, "ground_state": {"method": "r²SCAN+rVV10", "program": "dft", "energy_above_hull_meV_per_atom": 79, "magnetic_order": "none"}, "notes_on_the_results": {"notes": ["The bands are r²SCAN's, corrected by a fit to HSE06's own levels at 38 k-points. Near the edges the fit misses a point that is left out of it by about 8 meV, on average.", "The bands have a gap of 1.06 eV, against a gap of 0.53 eV in r²SCAN with spin–orbit coupling.", "Within 0.3 eV of their top, the valence bands have maxima at Γ (one valley), at Γ (one valley, 0.04 eV lower) and at a point near k = (0.98, 0.32, 0) (2 valleys, 0.23 eV lower). Here k is in the reciprocal axes of the conventional cell. Valleys with a barrier of under 15 meV between them count as one.", "The undoped crystal's own electrons and holes change the coefficient by 10 μV/K or more up to 10¹⁸ per cm³ at 900 K, and the second set's often at heavier doping and lower temperature too. Those values hang on the gap, and on giving electrons and holes the same relaxation time.", "The undoped values hang on the gap, and the coefficient above all on the assumption that electrons and holes have the same relaxation time. At 600 and 900 K they hold only for a perfect crystal, since a real one's defects can outnumber so few carriers. At 600 K the coefficient can be tens of μV/K off, since the sums count no state over 18 kT from the Fermi level. At 300 K the gap is too wide for the sums to give them."]}, "run_times": {"this_property": ["r²SCAN single point, 2 runs (12 atoms): 15 s (36 k-points) and 29 s (120 k-points) on 4 vCPUs (AMD EPYC).", "r²SCAN single point with band energies (12 atoms, 72 k-points, bands at 84 k-points): 18 s on 16 vCPUs (AMD EPYC).", "r²SCAN single point with band energies (12 atoms, 72 k-points, bands at 4 k-points): 20 s on 4 vCPUs (AMD EPYC).", "r²SCAN+SOC single point with band energies, 6 runs (12 atoms, 60 k-points): from 19 s (bands at 4 k-points) to 78 s (bands at 83 k-points) on 16 vCPUs (AMD EPYC), summing to 4.1 min.", "Gaussian-process model of a hybrid's correction to the bands, 3 runs: 2 s each on 4 vCPUs (AMD EPYC), summing to 6 s.", "HSE06+SOC single point with band energies, 5 runs (12 atoms, 3×3×3 k-mesh, bands at 6 k-points, light settings): 1.8 to 2.5 min each on 32 vCPUs (AMD EPYC), summing to 10 min.", "BoltzTraP2, band interpolation and Boltzmann transport (12 atoms, 14 bands, 160 irreducible k-points): 12 s on 4 vCPUs (AMD EPYC).", "BoltzTraP2, band interpolation and search for valleys (12 atoms, 14 bands, 160 irreducible k-points): 8 s on 4 vCPUs (AMD EPYC).", "Together these used 6.6 vCPU-hours."]}}